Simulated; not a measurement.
{"formula": "Ge", "crystal": "Ge", "space_group": "Fd-3m", "property": "how much a point defect lowers the lattice thermal conductivity", "of": {"defect": "Sr on Ge's site", "site": "8a (0.125, 0.125, 0.125)", "charge": -2, "unpaired_electrons": 0, "guest's_distance_from_that_site_in_r²SCAN_Å": 1.09, "masses_amu": {"Sr": 87.6, "Ge": 72.6}, "1e20_per_cm3_as_percent_of_the_atoms": 0.23}, "series": ["Defects on Ge's site in Ge, at a charge of −2, as scatterers of heat", "Sr on Ge's site in Ge, at each charge, as a scatterer of heat", "Sr on Ge's site in different crystals, at a charge of −2, as a scatterer of heat"], "method": {"programs": "VASP 6.6.1 for the forces, phono3py 4.13 for three-phonon scattering and the Boltzmann equation, FourPhonon 1.3 for four-phonon scattering, and our own scripts for the sum over the three lowest branches, isotope scattering (by Tamura's formula), relaxations, force constants and T-matrix", "steps": ["The defect's spin and starting structure were taken from a separate search of ours in VASP, among several structures. By that search's energies in r²SCAN, set against HSE06's band edges, this is its stable charge for Fermi levels from 0.41 to 0.76 eV above the valence-band top, in a gap of 0.76 eV.", "It was relaxed in r²SCAN in supercells of 64 and 216 sites, and from r²SCAN's structure in HSE06 and in PBEsol in 64, each at that method's own lattice constants, in a uniform background charge. Since one k-point can distort a defect in the small supercell, r²SCAN relaxed it there with 4 symmetric ones, and the force that one alone then leaves was taken out of the other two methods' first relaxations. Its distances and stretching constants are given for the large supercell in r²SCAN, and for the small one in the other two.", "In each of those, force constants were calculated for the guest and its first neighbours, and for any far-moved or spin-bearing atoms and their neighbours, by moves of ±0.02 Å, with symmetry used for equivalent atoms. In r²SCAN's small supercell that was done for the nearest 20 atoms, out to about the second neighbours, and every method takes the outer ones' part from there. HSE06 and PBEsol take the change from the small supercell to the large one from r²SCAN. Further out, to about 11 Å, the change in the force constants comes from the defect's strain and the pure crystal's third-order constants.", "Each phonon's rate of scattering is the T-matrix's, which holds to all orders for one defect in an endless crystal (after Mingo and others, 2010). It's averaged over the defect's orientations, multiplied by the concentration, and added to the phonon's other rates. A rate that is given for a frequency is a weighted mean over the phonons within about 12% of it, each scaled to it as the fourth power (or within about 20% and as the square, for the pure crystal's). So near a sharp resonance it can be far from the rate at that very frequency. Mass and bonds interfere, so their separate parts don't add up to the whole. A resonance here is a frequency at which one scattering channel's phase shift rises through an odd multiple of π/2, where that channel scatters as strongly as it can. It may be sharp or very broad, and is counted only if the shift goes on by at least 0.1π before it falls back. The shifts are found with the crystal's spectrum smoothed over about 0.2% of its highest frequency, so a resonance that needs a sharper feature of that spectrum, such as a flat band's edge, isn't counted. In 200 tests on coarser grids of frequencies and wavevectors, 96% gave the same result within 3%. In the others the lowest resonance moved by up to 60%, or was found on only one grid.", "The pure crystal was relaxed in each method, at 0 K and with no thermal expansion. HSE06's was relaxed in r²SCAN with the hybrid's change in the forces and stress added, as found in a supercell of 64 atoms.", "Its harmonic force constants come from moving each atom by ±0.02 Å, in r²SCAN in a supercell of 216 atoms. HSE06's and PBEsol's are those, plus the method's own difference from r²SCAN in 64 atoms. Each supercell has one k-point, away from Γ, and a cutoff of 420 eV. The host's Ge has its d shell in the PAW core.", "Its third- and fourth-order constants were fitted to the forces in small, randomly shaken supercells, in r²SCAN and in PBEsol. HSE06 has no fit of its own. It takes r²SCAN's, with the third order multiplied by 1.01, the ratio of the two methods' cubic forces in one shaken supercell.", "The conductivity is the lattice's alone, with three-phonon, four-phonon and natural isotope scattering, and is a mean over directions unless one is named. Relaxation times were summed over a mesh of 29,791 wavevectors, except in the three lowest branches, which our own script summed over 6,000 distinct ones that crowd towards Γ. There the three- and four-phonon rates are interpolated, with the three-phonon ones near Γ calculated on meshes two and four times as fine. For longer waves than were calculated, both are taken to fall as the square of the frequency. What the full solution of the Boltzmann equation adds to the relaxation times' result was taken from a mesh of 9,261 wavevectors, and the tunnelling between branches was added."], "known_error": "This method missed our pass mark against measurements at 300 K. For 11 impurities that give few free carriers, r²SCAN's added thermal resistivity is typically off by a factor of 1.6, either way, where the mark was 1.5. The worst three are off by 2.5 to 3, and the conductivity itself typically by 22%. Of 21 pairs of their samples that differ clearly, 15 are in the right order. A twelfth impurity gave no result. It's much worse for dopants that give free carriers. For five in Si, 3C-SiC and GaN, the measured added resistivity is typically four times r²SCAN's, and can be far more, probably because the carriers' own scattering is left out. So these values aren't those of a crystal with that many free carriers. The change in the force constants is cut off beyond the nearest atoms, in every method alike. Against r²SCAN's own forces for a frozen sound wave, on ten dopants, that put the bonds' part of the scattering off by about 10% in the middle of the acoustic band, and by a typical factor of 1.5 (2.7 at worst) at the lowest frequencies tested, either way. Against published calculations of 12 defects, r²SCAN's added resistivity is within 40% for nine. For three shallow dopants it's about two to four times smaller than theirs, which we haven't explained."}, "results": {"r²SCAN": {"mean_conductivity_at_300_K_without_free_carriers_W_per_m_K": {"pure": 57.9, "1e17 per cm³": 57.5, "1e18 per cm³": 54.8, "1e19 per cm³": 42.5, "1e20 per cm³": 19.2, "1e21 per cm³": 5.47}, "defects_per_cm3_that_lower_it_by": {"a tenth": 2.3e+18, "half": 3.8e+19}, "with_1e20_defects_per_cm3": {"fall_at_300_K_percent": 67, "added_thermal_resistivity_at_300_K_m_K_per_kW": 35, "conductivity_at_300_K_with_part_of_the_scattering_W_per_m_K": {"the change of mass alone": 56.9, "the change of the bonds alone": 19.3}, "other_conductivities_W_per_m_K": {"at 200 K": {"pure": 90.7, "with_defects": 24.1}, "at 400 K": {"pure": 42.4, "with_defects": 16.3}, "at 600 K": {"pure": 27.0, "with_defects": 12.6}, "with boundaries that limit free paths to 20 nm, at 300 K": {"pure": 8.64, "with_defects": 5.37}, "with boundaries that limit free paths to 100 nm, at 300 K": {"pure": 19.9, "with_defects": 8.69}, "with boundaries that limit free paths to 1000 nm, at 300 K": {"pure": 37.5, "with_defects": 12.1}}, "below_which_half_of_the_heat_is_carried_by_relaxation_times_at_300_K": {"frequency_THz": {"pure": 1.7}, "free_path_nm": {"pure": 270}}, "mean_scattering_rates_of_phonons_at_300_K_per_ns": {"0.5 THz": {"by_their_mass_alone": 0.00047, "in_the_pure_crystal": 0.72}, "1 THz": {"by_their_mass_alone": 0.0088, "in_the_pure_crystal": 3.2}, "1.5 THz": {"by_their_mass_alone": 0.067, "in_the_pure_crystal": 8.7}, "2 THz": {"by_their_mass_alone": 0.6, "in_the_pure_crystal": 21}, "3 THz": {"by_their_mass_alone": 1.2, "in_the_pure_crystal": 58}, "4 THz": {"by_their_mass_alone": 0.48, "in_the_pure_crystal": 55}}}, "lowest_resonance": {"frequency_THz": 0.87}, "the_guest's_neighbours": [{"to": "3 Ge", "distance_Å": 2.94, "stretching_constant_eV_per_Å2": 4.5}, {"to": "1 Ge", "distance_Å": 2.99, "stretching_constant_eV_per_Å2": 4.1}], "Ge's_neighbours_in_the_pure_crystal": [{"to": "4 Ge", "distance_Å": 2.46, "stretching_constant_eV_per_Å2": 6.8}], "principal_stiffnesses_against_moving_that_atom_alone_eV_per_Å2": {"Sr": [3.4, 3.4, 11.0], "Ge in the pure crystal": [11.7, 11.7, 11.7]}}, "HSE06": {"no_result": "By the symmetry of its structure in HSE06, some of the guest's principal stiffnesses should be equal, but they came out 17% apart. So the force constants that HSE06 takes from r²SCAN don't fit that structure, and no values are given."}, "PBEsol": {"mean_conductivity_at_300_K_without_free_carriers_W_per_m_K": {"pure": 48.4, "1e17 per cm³": 48.0, "1e18 per cm³": 45.4, "1e19 per cm³": 34.0, "1e20 per cm³": 14.0, "1e21 per cm³": 3.57}, "defects_per_cm3_that_lower_it_by": {"a tenth": 1.9e+18, "half": 3.1e+19}, "with_1e20_defects_per_cm3": {"fall_at_300_K_percent": 71, "added_thermal_resistivity_at_300_K_m_K_per_kW": 51, "conductivity_at_300_K_with_part_of_the_scattering_W_per_m_K": {"the change of mass alone": 47.7, "the change of the bonds alone": 14.0}, "other_conductivities_W_per_m_K": {"at 200 K": {"pure": 77.1, "with_defects": 17.0}, "at 400 K": {"pure": 35.0, "with_defects": 12.1}, "at 600 K": {"pure": 21.8, "with_defects": 9.44}, "with boundaries that limit free paths to 20 nm, at 300 K": {"pure": 7.3, "with_defects": 4.49}, "with boundaries that limit free paths to 100 nm, at 300 K": {"pure": 16.0, "with_defects": 6.94}, "with boundaries that limit free paths to 1000 nm, at 300 K": {"pure": 30.3, "with_defects": 9.62}}, "below_which_half_of_the_heat_is_carried_by_relaxation_times_at_300_K": {"frequency_THz": {"pure": 1.4}, "free_path_nm": {"pure": 370}}, "mean_scattering_rates_of_phonons_at_300_K_per_ns": {"0.5 THz": {"by_their_mass_alone": 0.00061, "in_the_pure_crystal": 0.77}, "1 THz": {"by_their_mass_alone": 0.012, "in_the_pure_crystal": 3.5}, "1.5 THz": {"by_their_mass_alone": 0.12}, "2 THz": {"by_their_mass_alone": 1.1, "in_the_pure_crystal": 34}, "3 THz": {"by_their_mass_alone": 1.2, "in_the_pure_crystal": 80}, "4 THz": {"by_their_mass_alone": 0.35, "in_the_pure_crystal": 99}}}, "the_guest's_neighbours": [{"to": "1 Ge", "distance_Å": 2.84, "stretching_constant_eV_per_Å2": 5.1}, {"to": "1 Ge", "distance_Å": 2.97, "stretching_constant_eV_per_Å2": 3.8}, {"to": "1 Ge", "distance_Å": 2.99, "stretching_constant_eV_per_Å2": 3.3}, {"to": "1 Ge", "distance_Å": 3.0, "stretching_constant_eV_per_Å2": 3.6}, {"to": "2 Ge", "distance_Å": 3.16, "stretching_constant_eV_per_Å2": 1.9}], "Ge's_neighbours_in_the_pure_crystal": [{"to": "4 Ge", "distance_Å": 2.47, "stretching_constant_eV_per_Å2": 6.6}], "principal_stiffnesses_against_moving_that_atom_alone_eV_per_Å2": {"Sr": [2.7, 3.5, 10.6], "Ge in the pure crystal": [10.9, 10.9, 10.9]}}}, "structure": {"host": {"cell_in_Å": {"r²SCAN": {"a": 5.68}, "HSE06": {"a": 5.675}, "PBEsol": {"a": 5.701}}, "sites_in_r²SCAN": [["Ge", "8a", 0.125, 0.125, 0.125]], "origin_choice": 2, "starting_structure": "a measured one from the Crystallography Open Database"}, "the_guest's_place_in_r²SCAN_as_fractions_of_the_cell": [0.236, 0.014, 0.236], "nearby_atoms_in_r²SCAN_in_Å_from_the_guest_with_x_along_a_and_y_in_the_plane_of_a_and_b": [["Sr", 0.0, 0.0, 0.0], ["Ge", 0.67, 2.02, -2.02], ["Ge", -2.02, -0.67, -2.02], ["Ge", -2.02, 2.02, 0.67], ["Ge", 1.72, -1.72, 1.73], ["Ge", -0.67, -2.27, 2.27], ["Ge", 2.27, -2.27, -0.67], ["Ge", 2.27, 0.67, 2.27], ["Ge", -0.71, 3.47, 2.18], ["Ge", -0.71, -2.18, -3.47], ["Ge", -3.47, -2.18, -0.71], ["Ge", -3.47, 0.71, 2.18], ["Ge", 2.18, 3.47, -0.71], ["Ge", 2.18, 0.71, -3.47], ["Ge", 3.62, -0.76, -2.08], ["Ge", 3.62, 2.09, 0.76], ["Ge", 0.76, 2.09, 3.62], ["Ge", 0.76, -3.62, -2.08], ["Ge", -2.09, -0.76, 3.62], ["Ge", -2.09, -3.62, 0.76]]}, "notes": {"on all the methods": ["These values are for this defect alone, spread at random, with no clusters or precipitates. The higher concentrations may be far more than the crystal can dissolve.", "A charged defect comes with free carriers or with other defects that balance its charge, and their own scattering is left out, as is any heat that carriers conduct. For a shallow dopant, the free carriers can scatter more than the dopant does.", "In r²SCAN the guest has moved 1.1 Å off the site of the Ge that it replaces, so it isn't a plain substitution, and is more like an interstitial beside a vacancy.", "In r²SCAN the defect has less symmetry in the small supercell than in the large one. So where HSE06 and PBEsol split neighbours or stiffnesses that are alike in r²SCAN, that's probably their small supercell's doing.", "Spin–orbit coupling is left out.", "In r²SCAN, the added resistivity at 1e20 per cm³ changes by 2.7% without the finest mesh of wavevectors, by relaxation times, and by 2.8% if the second neighbours' own force constants come from the strain alone.", "In the small supercell, one k-point leaves a force of up to 0.14 eV/Å in r²SCAN on the structure that was relaxed with several. So the defect feels its periodic images strongly there, and the other methods' differences from r²SCAN are less sure.", "The pure crystal's band gap closes, or nearly so, at Γ in PBEsol. The supercells' k-points avoid Γ, and have a gap.", "The pure crystal's own force constants and scattering rates were calculated once beforehand, in 178 core-hours, which the runs below leave out.", "VASP prints its BRMIX warning once in a charged cell's first, rough run, since that starts from neutral atoms' density. That one is harmless."], "on r²SCAN": ["The guest is held so loosely that it would move by 0.23 Å (root mean square) along its softest direction at 300 K, against 0.08 Å in the pure crystal. Harmonic force constants describe that poorly, so these values are rough.", "Left free, it lost some of the symmetry of r²SCAN's structure in the small supercell, but gained only 5 meV by that. The single k-point lacks that symmetry too and is the likely cause, so it was relaxed again with the symmetry held, and that is the structure used."], "on PBEsol": ["The guest is held so loosely that it would move by 0.40 Å (root mean square) along its softest direction at 300 K, against 0.09 Å in the pure crystal. Harmonic force constants describe that poorly, so these values are rough.", "Its highest filled level lies only 0.32 eV below the lowest empty one of that spin. The force constants are sensitive to that gap, and phonons may also scatter by exciting the electrons, which is left out.", "Relaxed with one k-point, it left r²SCAN's structure. So it was relaxed again with 4 symmetric ones, from both structures. The lower result is used, or that from r²SCAN's if they lie within 3 meV. That structure still differs from r²SCAN's."]}, "run_times": ["r²SCAN relaxation in VASP, 5 runs (64 to 216 atoms): 123 to 1,028 s each on 32 vCPUs (AMD EPYC, Intel Xeon).", "r²SCAN relaxation in VASP (64 atoms): 63 s on 16 vCPUs (AMD EPYC).", "r²SCAN force constants in VASP (64 atoms): 3,951 s on 16 vCPUs (AMD EPYC).", "the change in the force constants, and the supercell's stability, 14 runs: 1 to 3 s each on 4 vCPUs (AMD EPYC, Intel Xeon).", "r²SCAN force constants in VASP, 5 runs (216 atoms): 962 to 3,446 s each on 32 vCPUs (AMD EPYC, Intel Xeon).", "the T-matrix, and the Boltzmann equation in phono3py, 3 runs: 286 to 339 s each on 16 vCPUs (AMD EPYC, Intel Xeon).", "the scattering's phase shifts, for any resonances, 3 runs: 85 to 102 s each on 16 vCPUs (AMD EPYC, Intel Xeon).", "HSE06 relaxation in VASP (64 atoms): 552 s on 16 vCPUs (AMD EPYC).", "HSE06 force constants in VASP, 2 runs (64 atoms): 1,570 to 1,970 s each on 16 vCPUs (AMD EPYC, Intel Xeon).", "PBEsol relaxation in VASP, 4 runs (64 atoms): 38 to 465 s each on 16 vCPUs (AMD EPYC, Intel Xeon).", "PBEsol force constants in VASP, 4 runs (64 atoms): 476 to 1,170 s each on 16 vCPUs (AMD EPYC).", "PBEsol relaxation in VASP, 4 runs (64 atoms): 69 to 616 s each on 32 vCPUs (AMD EPYC, Intel Xeon)."]}